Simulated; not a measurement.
{"formula": "ScNiCu", "space_group": "Cmcm", "property": "relaxed structure and formation energy", "method": {"name": "r²SCAN", "program": "dft", "known_error": "On alloys and other crystals with few anions or none in our tests, it missed measured formation enthalpies by 0.05 eV per atom and volumes by 1.5% on average. Its competing phases and elements may have used any of our builds. Put on one zero, their energies agreed within 0.13 meV per atom in nine of ten, but about one magnetic run in fifty ended in another state."}, "notes": ["A learned potential took the relaxation's first steps, and DFT finished it. No distortion of lower symmetry was looked for, except any that an order of spins or orbitals brings, so the crystal may be unstable against one.", "The hull is built from a list of measured and predicted phases of these elements, in the same method. Most of those were relaxed by a learned potential and then loosely by DFT, which in a few left the potential's cell as it was.", "In our tests the cohesive energies of 22 transition metals missed by 0.4 eV per atom on average, and a compound carries its elements' errors in proportion.", "The states at the Fermi level are averaged over about 0.1 eV.", "The formation energy is relative to hcp Sc (ferromagnetic in r²SCAN, unlike the real metal; the moments lower that metal by about 40 meV per Sc atom), ferromagnetic fcc Ni and fcc Cu.", "Our list of phases has no other structure of this formula, so none was compared."], "structure": {"cell": {"a": 3.939, "b": 8.754, "c": 5.051}, "sites": [["Sc", "4c", 0, 0.2937, 0.25], ["Ni", "4c", 0, 0.5885, 0.25], ["Cu", "4a", 0, 0, 0]], "relaxed_in": "r²SCAN", "before_relaxation": {"source": "a calculated one from the Alexandria database", "space_group": "Cmcm", "cell": {"a": 3.999, "b": 8.82, "c": 5.068}, "sites": [["Sc", "4c", 0, 0.2946, 0.25], ["Ni", "4c", 0, 0.5915, 0.25], ["Cu", "4a", 0, 0, 0]]}}, "values": {"formation_energy_eV_per_atom": -0.353, "energy_above_hull_meV_per_atom": 14, "cohesive_energy_eV_per_atom": 4.54, "band_gap_eV": 0.0, "states_at_fermi_level_per_eV_per_atom": 0.67, "unenhanced_sommerfeld_coefficient_mJ_per_K2_per_mol_of_atoms": 1.57, "density_g_per_cm3": 6.38, "volume_Å3_per_atom": 14.51, "magnetic_order": "none", "dimensions_of_bonding": 3, "is_polar": false, "nearest_neighbours_Å": {"Ni–Cu": 2.46, "Sc–Ni": 2.58}, "neighbours": {"Sc": "5 Ni (1 at 2.58, 2 at 2.67 and 2 at 2.73 Å), 6 Cu (2 at 2.86 and 4 at 2.96 Å) and 4 Sc at 3.29 Å", "Ni": "4 Cu at 2.46 Å, 5 Sc (1 at 2.58, 2 at 2.67 and 2 at 2.73 Å) and 2 Ni at 2.96 Å", "Cu": "4 Ni at 2.46 Å, 2 Cu at 2.53 Å and 6 Sc (2 at 2.86 and 4 at 2.96 Å)"}, "lowest_mixture_of_other_formulas": [{"formula": "Sc2Ni3Cu", "space_group": "P6_3/mmc", "share_of_atoms": 0.667, "formation_energy_eV_per_atom": -0.428, "structure_is_from": "Alexandria"}, {"formula": "ScCu2", "space_group": "I4/mmm", "share_of_atoms": 0.333, "formation_energy_eV_per_atom": -0.245, "structure_is_from": "the Materials Project"}], "energy_above_that_mixture_meV_per_atom": 14}, "notes_on_the_results": {"notes": ["The relaxed crystal is itself among the listed phases, one from Alexandria.", "No lower state came from starting with parallel or opposed spins."]}, "run_times": {"relaxation_and_ground_state": ["The learned potential PET-OMat, first guess at the structure, which DFT may not use (6 atoms): 8 s on 4 vCPUs (Intel Xeon).", "r²SCAN single point, 9 runs: from 7 s (6 atoms, 120 k-points, spin-polarised) to 31 s (12 atoms, 192 k-points, spin-polarised, light settings) on 4 vCPUs (AMD EPYC), summing to 2.5 min.", "r²SCAN single point, 2 runs (12 atoms, 192 k-points, spin-polarised, light settings): 10 to 16 s each on 16 vCPUs (AMD EPYC).", "r²SCAN relaxation (6 atoms, 480 k-points, 7 steps): 22 s on 4 vCPUs (AMD EPYC).", "r²SCAN relaxation (6 atoms, 1,120 k-points, 5 steps): 11 s on 16 vCPUs (AMD EPYC).", "r²SCAN single point with band energies (6 atoms, 480 k-points, bands at 384 k-points): 8 s on 16 vCPUs (AMD EPYC).", "Together these used 24 vCPU-minutes."]}}